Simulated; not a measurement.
{"formula": "CrNi14Ge", "space_group": "P4/mmm", "property": "relaxed structure and formation energy", "method": {"name": "r²SCAN", "program": "dft", "known_error": "On magnetic metals in our tests, it missed measured formation enthalpies by 0.08 eV per atom and volumes by 2% on average. Its competing phases and elements may have used any of our builds. Put on one zero, their energies agreed within 0.13 meV per atom in nine of ten, but about one magnetic run in fifty ended in another state."}, "notes": ["A learned potential took the relaxation's first steps, and DFT finished it. No distortion of lower symmetry was looked for, except any that an order of spins or orbitals brings, so the crystal may be unstable against one.", "The hull is built from a list of measured and predicted phases of these elements, in the same method. Most of those were relaxed by a learned potential and then loosely by DFT, which in a few left the potential's cell as it was.", "In our tests the cohesive energies of 22 transition metals missed by 0.4 eV per atom on average, and a compound carries its elements' errors in proportion.", "The states at the Fermi level are averaged over about 0.1 eV.", "A label such as Ni1 counts that element's sites, in the structure's order.", "Our list of phases has no other structure of this formula, so none was compared.", "r²SCAN puts the magnetic metals Cr, Fe and Co too low in energy beside many of their compounds, so one that has been made can seem unstable, most of all where that element is among its competing phases. In our tests, the formation energies of CoSb, Co₂P, Zr₂Co, HfCo₂, FeGe, FeSi and Cr₃Si lay about 0.1 to 0.2 eV per atom above measured ones, but those of Pt's alloys with Cr or Fe (CrPt₃, FePt, FePt₃ and Fe₃Pt) lay about as far below.", "r²SCAN can give a metal moments that are too large, or that the real one lacks, and can choose the wrong order."], "structure": {"cell": {"a": 4.964, "c": 7.023}, "sites": [["Cr", "1a", 0, 0, 0], ["Ni", "1b", 0, 0, 0.5], ["Ni", "1d", 0.5, 0.5, 0.5], ["Ni", "2e", 0, 0.5, 0.5], ["Ni", "2f", 0, 0.5, 0], ["Ni", "8r", 0.2498, 0.2498, 0.2547], ["Ge", "1c", 0.5, 0.5, 0]], "relaxed_in": "r²SCAN", "before_relaxation": {"source": "a calculated one from the Alexandria database", "space_group": "P4/mmm", "cell": {"a": 5.018, "c": 7.026}, "sites": [["Cr", "1a", 0, 0, 0], ["Ni", "1b", 0, 0, 0.5], ["Ni", "1d", 0.5, 0.5, 0.5], ["Ni", "2e", 0, 0.5, 0.5], ["Ni", "2f", 0, 0.5, 0], ["Ni", "8r", 0.2485, 0.2485, 0.2512], ["Ge", "1c", 0.5, 0.5, 0]]}}, "values": {"formation_energy_eV_per_atom": -0.03, "energy_above_hull_meV_per_atom": 31, "cohesive_energy_eV_per_atom": 4.56, "band_gap_eV": 0.0, "states_at_fermi_level_per_eV_per_atom": 1.06, "unenhanced_sommerfeld_coefficient_mJ_per_K2_per_mol_of_atoms": 2.49, "density_g_per_cm3": 9.08, "volume_Å3_per_atom": 10.82, "magnetic_order": "ferrimagnetic", "kind_of_order_is_decided_in_this_method": true, "net_moment_μB_per_formula_unit": 5.01, "dimensions_of_bonding": 3, "is_polar": false, "nearest_neighbours_Å": {"Ni–Ni": 2.46, "Cr–Ni": 2.48, "Ni–Ge": 2.48}, "neighbours": {"Cr": "12 Ni (4 at 2.48 and 8 at 2.50 Å) [cuboctahedron]", "Ni1, Ni2 and Ni3": "12 Ni at 2.46 to 2.48 Å [cuboctahedron]", "Ni4": "2 Cr at 2.48 Å, 2 Ge at 2.48 Å and 8 Ni at 2.51 Å [cuboctahedron]", "Ni5": "10 Ni (4 at 2.46, 4 at 2.48 and 2 at 2.51 Å), 1 Cr at 2.50 Å and 1 Ge at 2.51 Å [cuboctahedron]", "Ge": "12 Ni (4 at 2.48 and 8 at 2.51 Å) [cuboctahedron]"}, "shortest_distances_of_other_pairs_Å": {"Cr–Ge": 3.51}, "lowest_mixture_of_other_formulas": [{"formula": "Ni", "share_of_atoms": 0.688}, {"formula": "Ni3Ge", "space_group": "Pm-3m", "share_of_atoms": 0.25, "formation_energy_eV_per_atom": -0.244, "structure_is_from": "the Materials Project"}, {"formula": "Cr", "share_of_atoms": 0.062}], "energy_above_that_mixture_meV_per_atom": 31}, "notes_on_the_results": {"notes": ["The formation energy is relative to antiferromagnetic bcc Cr, ferromagnetic fcc Ni and diamond Ge.", "The relaxed crystal is itself among the listed phases, one from Alexandria."]}, "run_times": {"relaxation_and_ground_state": ["The learned potential PET-OMat, first guess at the structure, which DFT may not use (16 atoms): 11 s on 4 vCPUs (AMD EPYC).", "r²SCAN single point, 10 runs (16 atoms): from 19 s (245 k-points, light settings) to 4.0 min (1,210 k-points, spin-polarised) on 4 vCPUs, summing to 12 min.", "r²SCAN relaxation, 2 runs (16 atoms, 216 k-points, spin-polarised): 45 s (7 steps) and 60 s (4 steps) on 4 vCPUs (Intel Xeon).", "r²SCAN single point, 5 runs (32 atoms, spin-polarised, light settings): from 1.9 min (100 k-points) to 4.2 min (96 k-points) on 4 vCPUs, summing to 15 min.", "r²SCAN single point with band energies (16 atoms, 1,210 k-points, bands at 144 k-points, spin-polarised): 8.9 min on 4 vCPUs (Intel Xeon Platinum 8124M).", "Together these used 2.5 vCPU-hours."]}}